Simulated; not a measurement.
{"formula": "KSrFe2I8", "space_group": "P1", "property": "Bader charges", "method": {"name": "r²SCAN+U+rVV10 (U = 2.5 eV on Fe), with Bader's analysis of the density", "program": "our DFT code", "known_error": "In our tests on over 100 crystals, our DFT code's and VASP's mean charges of an element differed by 0.01 e in the median, and by about 0.3 e at most, in perchlorates, where our DFT code's match a calculation with all the electrons."}, "notes": ["Sites are numbered by element in the order of the structure's list, and are given only where an element's atoms differ by 0.05 e or more.", "A Bader charge is not an oxidation state: in a salt it's usually smaller, and in an alloy it also counts how the atoms share the space.", "Our own script averages the atoms' charges, and gives any maximum of the density on a bond between two like atoms of a non-metal or metalloid to those atoms.", "The values leave out spin–orbit coupling.", "The remaining notes are on the crystal's structure and ground state.", "In our tests on five chlorides and bromides, the gap in r²SCAN with a U was up to 1.5 eV too narrow.", "With spin–orbit coupling a gap in r²SCAN+U+rVV10 is usually too narrow, so it needn't be nearer the real one than the gap without.", "r²SCAN+U+rVV10 can choose the wrong magnetic order, or give one to a crystal that really has none.", "With a U, an order of the d orbitals can distort a crystal far more than it really does."], "caution": "The crystal's structure or ground state is in some doubt; see the notes after the results.", "values": {"mean_charges_e": {"K": 0.85, "Sr": 1.56, "Fe": 1.04, "I": -0.56}, "charges_of_unlike_sites_e": {"I1": -0.38, "I2": -0.63, "I3": -0.64, "I4": -0.61, "I5": -0.66, "I6": -0.33, "I7": -0.6, "I8": -0.64}, "mean_basin_volumes_Å3": {"K": 23.1, "Sr": 21.1, "Fe": 15.3, "I": 50.1}}, "structure": {"cell": {"a": 7.045, "b": 7.393, "c": 10.66, "alpha": 89.42, "beta": 87.33, "gamma": 61.87}, "sites": [["K", "1a", 0, 0, 0], ["Sr", "1a", 0.7924, 0.9873, 0.5768], ["Fe", "1a", 0.1795, 0.3862, 0.829], ["Fe", "1a", 0.4239, 0.6117, 0.3215], ["I", "1a", 0.0356, 0.4989, 0.0708], ["I", "1a", 0.0825, 0.9796, 0.3235], ["I", "1a", 0.2284, 0.6881, 0.7254], ["I", "1a", 0.3881, 0.3011, 0.417], ["I", "1a", 0.5284, 0.0214, 0.8481], ["I", "1a", 0.5346, 0.516, 0.0802], ["I", "1a", 0.7449, 0.6425, 0.4145], ["I", "1a", 0.8719, 0.3331, 0.7345]], "relaxed_in": "r²SCAN+U+rVV10 (U = 2.5 eV on Fe)", "starting_structure": "a calculated one from the Alexandria database"}, "ground_state": {"method": "r²SCAN+U+rVV10", "program": "our DFT code", "energy_above_hull_meV_per_atom": 89, "magnetic_order": "antiferromagnetic", "kind_of_order_is_decided_in_this_method": false}, "notes_on_the_results": {"notes": ["The basins leave out 3% of the cell, where the density is under 0.001 electrons per bohr³.", "The remaining notes are on the crystal's structure and ground state.", "The crystal's relaxation began in space group P-3 with 12 atoms in the primitive cell, and didn't keep that symmetry.", "The magnetic order is undecided, since a start with parallel spins from this structure ends lower.", "Relaxed from the crystal's structure, a start with parallel spins ends as low or lower, so the magnetic order is in doubt.", "The ground state's band edges weren't searched for again with spin–orbit coupling, so its gap with that may be too wide."]}, "run_times": {"this_property": ["Our DFT code, r²SCAN+U+rVV10 single point with Bader charges (24 atoms, 40 k-points, spin-polarised): 7.6 min on 16 vCPUs (Intel Xeon)."]}}